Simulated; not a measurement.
{"formula": "Zn4TeSe3", "space_group": "P-43m", "property": "core-level shift in X-ray photoemission", "of": {"line": "Te 3d", "reference": "NiTe₂, in space group 164"}, "method": {"name": "r²SCAN without spin–orbit coupling, with a core electron taken out of one atom in a supercell of 32 atoms, and the valence electrons relaxed (ΔSCF). Our own script subtracts the reference crystal's result", "program": "VASP 6.6.1, with our DFT code and pydefect 0.10.1 for a charged supercell's images", "known_error": "In our tests on 31 lines of mostly covalent crystals with a gap and no oxygen or halogen, it missed the measured shifts by 0.3 eV on average, usually too high, and by about 0.9 in diamond, AlN and ZnS, while in ionic oxides most shifts were about 1 eV too high."}, "notes": ["The hole leaves the supercell charged. The screening part includes a correction of +0.33 eV for its periodic images, with the electrons' permittivity of 6.8 that our DFT code gives in r²SCAN.", "Counted from the valence band's top, as the known error's measurements of such crystals are too, a shift tells as much of that top as of the atom's charge. Counted from the Fermi level, as most spectra are, the line would lie higher by up to that top's real distance from the conduction band. The top is r²SCAN's, whose error differs between kinds of state, so a small shift between two crystals with unlike tops may be the functional's.", "If the valence band's top is mainly of the p states of Te, spin–orbit coupling would raise it, and the shift with it, by tenths of an eV.", "A positive shift is a higher binding energy than the reference's. The initial-state part is from the level's depth in the ground state, and the screening part is positive where the hole is screened less well than in the reference. Satellites, vibrations and surfaces are left out.", "The level's depth is from the crystal's own cell, and the screening part from two runs of the supercell with the same settings, with the hole and without. There the hole's atom is a species of its own, and the others may have softer PAW files.", "The reference was calculated at its measured structure.", "The remaining notes are on the crystal's structure and ground state.", "The gap in r²SCAN+rVV10 is typically 20 to 30% too narrow, by our tests.", "With spin–orbit coupling a gap in r²SCAN+rVV10 is usually too narrow, so it needn't be nearer the real one than the gap without."], "structure": {"cell": {"a": 5.754}, "sites": [["Zn", "4e", 0.2591, 0.2591, 0.2591], ["Te", "1a", 0, 0, 0], ["Se", "3c", 0, 0.5, 0.5]], "relaxed_in": "r²SCAN+rVV10", "starting_structure": "an ordered model of a disordered alloy, made by putting other elements into a structure from the Materials Project or the Crystallography Open Database and relaxing it with the learned potential PET-OMat"}, "values": {"binding_energy_from_the_valence_band_top_eV": 572.0, "binding_energy_shift_eV": -0.62, "initial_state_part_eV": -1.77, "screening_part_eV": 1.15, "counted_from": "the valence band's top", "reference_counted_from": "the Fermi level"}, "ground_state": {"method": "r²SCAN+rVV10", "program": "our DFT code", "energy_above_hull_meV_per_atom": 20, "magnetic_order": "none"}, "run_times": {"this_property": ["Our DFT code, r²SCAN DFPT permittivity and Born charges with their ground state (8 atoms, 5×5×5 k-mesh, 7×7×7 k-mesh for the density and further k-points of its own for the field's response): 69 s on 4 vCPUs (AMD EPYC).", "pydefect, image-charge correction: 3 s on 4 vCPUs (AMD EPYC).", "Its runs, timed or not, include those on its reference."]}}